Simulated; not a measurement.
{"formula": "KTlZn2Cl8", "space_group": "C2/m", "property": "refractive index and optical absorption", "method": {"name": "r²SCAN+rVV10 by independent particles, moved to HSE06's gap, without excitons, local fields, phonons or spin–orbit coupling", "program": "dft", "known_error": "In our tests on 54 crystals with direct gaps over 1.2 eV, it missed the refractive index measured below the gap by 3% on average, while Abbe numbers were about a quarter too high, and absorption near the edge was often only half the measured."}, "notes": ["If p, d or f levels of Tl form a band edge, spin–orbit coupling mixes them, which can brighten a weak or forbidden transition, though not one that parity forbids, and can shrink the spread between polarisations.", "The onsets share the error of HSE06's gap. In our tests on 31 oxides and halides of Zn, Cd, Ga, In, Ge, Sn or Sb, HSE06's gap was nearly always narrower than the measured one, by 0.55 eV on average.", "The remaining notes are on the crystal's structure and ground state.", "The gap of a halide in r²SCAN+rVV10 is typically 25 to 35% too narrow, by our tests."], "structure": {"cell": {"a": 10.033, "b": 7.138, "c": 9.034, "beta": 97.78}, "sites": [["K", "2a", 0, 0, 0], ["Tl", "2c", 0, 0, 0.5], ["Zn", "4i", 0.3823, 0, 0.7256], ["Cl", "4i", 0.2563, 0, 0.4962], ["Cl", "4i", 0.3103, 0, 0.9421], ["Cl", "8j", 0.0292, 0.2491, 0.7154]], "relaxed_in": "r²SCAN+rVV10", "starting_structure": "a calculated one from the Alexandria database"}, "values": {"refractive_index_at_long_wavelengths": 1.84, "electronic_permittivity": 3.37, "refractive_index_at_589_nm": 1.91, "refractive_index_at_589_nm_by_polarisation": {"along b": 1.89, "perpendicular to the bc plane": 1.9, "along c": 1.94}, "birefringence_at_long_wavelengths": 0.042, "birefringence_at_589_nm": 0.046, "abbe_number": 12, "onset_of_direct_absorption_at_1_per_μm_eV": 2.84, "onset_above_band_gap_eV": 0.06, "onset_of_direct_absorption_at_10_per_μm_eV": 3.46, "direct_absorption_at_589_nm_per_μm": 0, "efficiency_of_an_ideal_solar_cell_0.5_μm_thick_by_direct_absorption_percent": 6.2}, "ground_state": {"method": "r²SCAN+rVV10", "program": "dft", "energy_above_hull_meV_per_atom": 35, "magnetic_order": "none"}, "notes_on_the_results": {"notes": ["Every transition is moved up by 0.82 eV, which makes the least direct gap 2.83 eV, as in HSE06. The band gap in HSE06 is 2.78 eV, and without phonons nothing is absorbed between the two.", "The transition across r²SCAN+rVV10's least direct gap, at Γ, is weak: its Kane energy 2|p|²/m is 0.80 eV, as a mean over polarisations. That is summed over the 2 transitions within about 0.03 eV of the lowest. The first transition at that point whose mean Kane energy is 1 eV or more lies 2.60 eV higher.", "Some polarisation reaches 1 per μm at 2.83 eV, and at 3.02 eV all of them do, a spread of 0.19 eV. The first polarisation lies at 34° from a and the last at 30° from c, 86° apart.", "Up to 10 eV, the mean ε₂, smoothed by 0.1 eV, has 6 peaks, of which the lowest in energy and the most prominent are 1.7 at 3.6 eV, 1.4 at 4.4 eV, 1.6 at 5.5 eV and 3.0 at 8.6 eV.", "Sunlight (AM1.5G) offers 3.3 mA/cm² above the band gap of 2.78 eV, of which a film 500 nm thick on a mirror, with no reflection at its front, absorbs 2.7 by direct transitions. With only the radiative loss of a perfect absorber with that gap, a film's efficiency would be 6.2%."]}, "run_times": {"this_property": ["HSE06 single point with band energies (12 atoms, 36 k-points, bands at 3 k-points): 28 s on 16 vCPUs (Intel Xeon).", "r²SCAN+rVV10 single point with independent-particle optics (12 atoms, 48 k-points, 109 bands, k·p interpolation between the k-points): 73 s on 4 vCPUs (Intel Xeon).", "r²SCAN+rVV10 single point with independent-particle optics (12 atoms, 48 k-points, 1 k-point for the optics, 22 empty bands): 46 s on 4 vCPUs (Intel Xeon).", "Together these used 15 vCPU-minutes."]}}